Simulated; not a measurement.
{"formula": "Cs3AuTe2", "space_group": "R-3c", "property": "Mössbauer parameters", "of": {"nucleus": "197Au"}, "method": {"name": "r²SCAN+rVV10", "program": "dft", "known_error": "Those of linear gold(I) were 11 to 38% too small, and those of square-planar gold(III) up to 1.9 mm/s off, most of all where the measured one is near zero."}, "notes": ["Spin–orbit coupling is left out, which can move the gradients at and beside Au and Te. In our tests it moved some heavy elements' by next to nothing, and Bi's in Bi₂Se₃ by over half.", "The line was fitted to shifts from −1.47 to +2.45 mm/s, so one outside that range may be further off.", "The remaining notes are on the crystal's structure and ground state.", "The gap in r²SCAN+rVV10 is typically 20 to 30% too narrow, by our tests.", "With spin–orbit coupling a gap in r²SCAN+rVV10 is usually too narrow, so it needn't be nearer the real one than the gap without."], "values": {"sites": {"Au": {"isomer_shift_mm_per_s": null, "quadrupole_splitting_mm_per_s": -5.36, "Vzz_1e21_V_per_m2": -50.5, "asymmetry": 0, "Vzz_axis": "along c (towards a neighbouring Te)"}}}, "structure": {"cell": {"a": 10.362, "c": 19.61}, "sites": [["Cs", "18e", 0.2979, 0, 0.25], ["Au", "6b", 0, 0, 0], ["Te", "12c", 0, 0, 0.1325]], "relaxed_in": "r²SCAN+rVV10", "starting_structure": "a guess, made by putting other elements into another crystal's structure, and relaxing or resizing it with learned potentials"}, "ground_state": {"method": "r²SCAN+rVV10", "program": "dft", "energy_above_hull_meV_per_atom": 0, "magnetic_order": "none"}, "notes_on_the_results": {"notes": ["The parameters are for atoms at rest. Velocities are for the γ ray of 77.3 keV. The splitting has the sign of eQVzz, for the ground level's tabulated quadrupole moment Q of +547 mb (Stone, IAEA, INDC(NDS)-0833, 2021).", "At Au the isomer shift comes out as +3.30 mm/s.", "By Löwdin's projections in the DFT code, Au's d orbitals hold 9.74 electrons, and dxy + dx²−y² − (dxz + dyz)/2 − dz² is +0.17, with z along the axis of Vzz. These counts move charge from anions to cations, so they compare only between sites with like neighbours, and to about 0.03 electron. A positive imbalance makes Vzz more positive, but uneven p orbitals, which aren't counted, often outweigh it.", "The isomer shift is against a source in Pt, from the density at the nucleus by a straight line that is fitted to the measured shifts of 12 sites. It misses those by nearly a fifth of their range, so the shift isn't given as a value."]}, "run_times": {"this_property": ["r²SCAN+rVV10 single point with electric field gradients (12 atoms, 80 k-points): 42 s on 4 vCPUs (Intel Xeon).", "r²SCAN+rVV10 single point (12 atoms, 80 k-points): 25 s on 4 vCPUs (AMD EPYC).", "Together these used 4.5 vCPU-minutes."]}}